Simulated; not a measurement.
{"formula": "SrCa3O4", "space_group": "Pm-3m", "property": "point defect", "of": {"defect": "Li on Sr's site"}, "method": {"name": "DD-RSH-CAM supercell at one k-point, with the atoms held where r²SCAN left them after a search in PBEsol (or, for a state with two separate holes, where PBEsol+U then moved them), and corrected for its size", "program": "VASP 6.6.1, with our DFT code for the band gap and the permittivities, and pydefect 0.10.1 for the correction", "known_error": "Four deep acceptors' levels were 0.4 to 1.2 eV deeper than measured. No level for a second hole on a separate O was checked against measurement."}, "notes": ["Charges from +1 to −1 were calculated, in a supercell of 64 atoms whose images lie 9.8 Å apart. There, at one mean-value k-point, away from Γ, VASP relaxed ten defect structures with PBEsol, and then, with r²SCAN, the best at each charge that the defect held. A relaxation stops, often at its first step in the second functional, once it is predicted to gain under 4 meV more in the first or 8 meV in the second, and that gain is counted. One that runs out of steps may have up to 50 meV left. The size correction (after Kumagai and Oba) uses a static permittivity of 18.2.", "The remaining notes are on the crystal's structure and ground state.", "The gap in r²SCAN is typically 20 to 30% too narrow, by our tests."], "structure": {"cell": {"a": 4.901}, "sites": [["Sr", "1a", 0, 0, 0], ["Ca", "3c", 0, 0.5, 0.5], ["O", "1b", 0.5, 0.5, 0.5], ["O", "3d", 0.5, 0, 0]], "relaxed_in": "r²SCAN", "starting_structure": "a calculated one from the Materials Project"}, "values": {"host_band_gap_eV": 6.76, "stable_charges": [1, 0, -1], "further_charges_may_be_stable": true, "transition_levels": [{"charges": "+1/0", "above_valence_band_eV": 1.66, "below_conduction_band_eV": 5.1}, {"charges": "0/-1", "above_valence_band_eV": 1.87, "below_conduction_band_eV": 4.9}]}, "ground_state": {"method": "r²SCAN", "program": "our DFT code", "energy_above_hull_meV_per_atom": 45, "magnetic_order": "none"}, "notes_on_the_results": {"notes": ["VASP then ran DD-RSH-CAM on three of the defect's structures and on the perfect cell, with the atoms held. Those are the states that were stable in r²SCAN or might become so, and the hybrid hasn't tested any other charge. The valence-band top is the perfect cell's highest level, moved by r²SCAN's step from its k-point to the true top, and the gap of 6.8 eV is DD-RSH-CAM's by our DFT code. DD-RSH-CAM's share of exact exchange falls from 100% at short range to 28% at long range, which is the inverse of the crystal's electronic permittivity, and is half way between at 0.3 Å.", "At a charge of +1, DD-RSH-CAM was also run on a state with two holes on separate O atoms and parallel spins, which PBEsol and r²SCAN seldom keep. For its structure, VASP relaxed the state at a charge of 0 in PBEsol with a Hubbard U of 7 eV on O's 2p shell. It then started a second hole on the nearby O at which an electron's energy is highest. The atoms' moves as that hole settled were added to the structure that the hybrid has at 0, and the atoms were held there. No energy here includes the U. With its holes 3.5 Å apart, and both 2.5 Å from the defect, it lies 0.74 eV below the search's own state at a charge of +1, and so is the one that counts. The search's state has no spin, and holds both holes in an O–O bond of 1.55 Å, a peroxide. The search may have missed a peroxide on another pair of O atoms that is lower than either state. That would put the second hole's level further above the valence-band top, and could leave the charge between the two levels unstable. The separate holes were calculated on no other pair of O atoms, nor with opposed spins, so a state with two holes may lie lower than any here. Nor was a third hole started on a further O, which might add a level.", "As the Fermi level rises through the gap, the defect's charge goes from +1 to 0, then −1. (+1/0) lies 1.66 eV above the valence-band top and 5.10 eV below the conduction-band bottom. (0/−1) lies 1.87 eV above the valence-band top and 4.90 eV below the conduction-band bottom.", "Counting from the valence-band top, the study from r²SCAN's energies, in HSE06's gap of 5.0 eV, has (0/−1) at 0.91 eV. That puts (0/−1) 4.11 eV below HSE06's conduction-band bottom. That study's energy at a charge of 0 isn't plain r²SCAN's, whose self-interaction tends to spread a carrier. The trapped hole's energy is taken from its orbital, as calculated in the same structure without that carrier.", "At a charge of −1, it has 6 O at 2.38 to 2.45 Å, where Sr had 6 O at 2.45 Å. At a charge of 0, with one unpaired electron and 85% of the atoms' spin on one O, it has 5 O at 2.11 to 2.41 Å, where Sr had 6 O at 2.45 Å (of which 1 O is now 2.77 Å away), and lies 0.3 Å off the site. At a charge of +1, with two unpaired electrons and 87% of the atoms' spin on two O, it has 4 O at 1.97 to 2.44 Å, where Sr had 6 O at 2.45 Å (of which 2 O are now 2.88 Å away), and lies 0.5 Å off the site.", "With self-interaction taken out, the study in r²SCAN traps a hole 0.91 eV from the valence-band top, at a charge of 0. Methods can differ by half an eV or more on such a carrier, even on one structure.", "Except in the state with two separate holes, each charge's spin was chosen at a k-point that splits degenerate levels, and in PBEsol unless another came close there, so a higher one may be the true one. Only the nearest neighbours are listed, so longer bonds may be left out.", "The charge 0 is stable by only 0.11 eV, which is within this method's error, so it may not be stable at all. In the study in r²SCAN, the defect traps its first hole 0.51 eV more deeply than the perfect crystal does, and in the hybrid it binds its second 0.21 eV less deeply than its first. So the last hole at a charge of +1 may be bound hardly more deeply, if at all, than one that traps itself in the perfect crystal: it may belong or pass to the host, and that charge may not be stable. In our tests on nine oxides of Zn, Cd or main-group metals, DD-RSH-CAM's gap was always wider than the measured one, by 0.7 eV on average. So this gap may be too wide, and levels may lie nearer one edge or both than is given."]}, "run_times": {"this_property": ["Our DFT code, r²SCAN DFPT permittivity and Born charges with their ground state (8 atoms, 5×5×5 k-mesh, further k-points of its own for the field's response): 8 s on 4 vCPUs (AMD EPYC 9R45).", "Our DFT code, RPA@r²SCAN dielectric matrix at one q-point with its ground state (8 atoms, 4 k-points, 1,057 empty bands, 150 eV screening cutoff): 17 s on 16 vCPUs (AMD EPYC).", "Our DFT code, DD-RSH-CAM single point (8 atoms, 54 k-points): 15 s on 16 vCPUs (AMD EPYC).", "Our DFT code, r²SCAN single point (8 atoms, 5×5×5 k-mesh): 4 s on 4 vCPUs (Intel Xeon 6975P-C).", "Our DFT code, HSE06 single point (8 atoms, 54 k-points): 6 s on 16 vCPUs (Intel Xeon).", "Our DFT code, r²SCAN single point with band energies (8 atoms, 256 k-points, bands at 4 k-points): 6 s on 4 vCPUs (Intel Xeon 6975P-C).", "Our DFT code, r²SCAN DFPT Γ-point phonons, permittivity and Born charges with their ground state (8 atoms, 5×5×5 k-mesh, further k-points of its own for the field's response): 37 s on 4 vCPUs (Intel Xeon Platinum 8375C).", "pydefect, finite-size charge corrections, 15 runs: 2 to 3 s each on 4 vCPUs, summing to 42 s.", "Its runs, timed or not, include those on the perfect crystal, and the semilocal search for the defect's structures."]}}